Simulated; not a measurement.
{"material": "amorphous SrTiO₃", "defect": "Cl in place of O", "method": "These results are calculated by density functional theory, in the hybrid HSE06 unless a key names another functional. The film is modelled by 6 periodic cells, with no surface, which were chosen from 8 for a low energy and a wide gap. First the learned potential PET-MAD-S 1.6 quenched them from the melt at about 60 K/ps, with springs to keep hot anions from pairing. r²SCAN then aged each by keeping whichever of over 100 local disturbances lowered it, and r²SCAN+rVV10 relaxed it to zero stress. Plain r²SCAN then relaxed its atoms once more. Each site is a random O atom of a cell. The film only relaxes about the defect, and isn't melted or annealed with it, so an impurity that was there during growth may be bonded otherwise. Our plane-wave PAW DFT code relaxed each charge at fixed volume and spin, first in r²SCAN (500 eV) from distorted starts and from the neighbouring charges' structures, and then in HSE06 (450 eV) from the best of those, at Γ. Spin–orbit coupling and zero-point motion are left out. Charged cells have Kumagai and Oba's correction, and vertical levels that of Gake et al., both in our own code, with the film's dielectric constants from perturbation theory in r²SCAN, at Γ in one to three of its cells.", "known_error": "In our tests, mostly on vacancies, H and main-group guests in oxides and nitrides, a site's thermodynamic level in HSE06 moved by 0.05 eV in VASP at the same structures (root mean square), by 0.2 in a cell four times as large, and by 0.2 with 60% more starts, which moved a mean of six sites by 0.1. Most hardly moved, and a few by 1 eV or more. Those starts moved HSE06's vertical levels by 0.4 eV, and formation energies in both HSE06 and r²SCAN by 0.2, apart from two sites in Si₃N₄. Where we compared them, HSE06's gaps of such cells lay from about 1.5 eV under measured ones (SiO₂ and AlN) to about 1 over (Nb₂O₅), so whether a level near an edge is in a real film's gap isn't settled.", "check_against_measurements": "In HSE06, eleven vertical levels in amorphous oxides were 0.9 eV from measured absorption, photoemission and detrapping energies (root mean square), which misses our bar of 0.6, though an absorption also has the attraction that these leave out. The error in a change was 1.2 eV, against 2.1 for predicting none. HSE06's thermodynamic levels in two silicate glasses failed against redox potentials in melts: under 80% of pairs were in order, and changes were worse than predicting none. A melt compensates each charge and these cells don't, and the errors follow the defect's charge, by about 1 eV for each unit.", "definitions": "A level is the Fermi level at which two relaxed charges are equal in energy, whatever barrier lies between them. A vertical level keeps the atoms of its first charge, and has no attraction between electron and hole. Each method's edges are its own highest filled and lowest empty levels of the same cell with nothing added. They can be tail states, and they and the film's own traps can lie on the miscoordinated atoms that a fast quench leaves. U is the level at which a charge gains an electron less that at which it loses one. It is given only at sites where every carrier is on or beside the defect, so its mean needn't be the difference of the mean levels. A carrier counts as spread if under about half of it lies in a sphere of 15 atoms' volume. So small a cell can't hold a shallow, hydrogen-like state. A state with no unpaired electron is spin-restricted. Each method has its own state of each charge, which is the lowest that it found, except that one with a spread carrier has to be 0.7 eV lower to count, and one with a carrier trapped elsewhere 0.5 eV. Charges that weren't tried can be lower, as the film itself can trap further carriers. A bond is any contact within 0.45 Å of the covalent radii's sum that no third atom bridges at over 80°. Formation energies have the Fermi level at the method's own valence edge, and exchange atoms with Cl₂ molecules and O₂ molecules. They leave out what the glass itself gained, where undoing the defect shows a gain. An atom's spin or share is that in its Voronoi cell.", "charges_tried": ["+1", "0", "−1"], "site": "5 of 6", "place_angstrom": [7.35, 6.31, 5.52], "bonds_of_the_O_that_was_there_in_r2scan": "Ti at 1.79, Sr at 2.50, Sr at 2.54, Sr at 2.56 Å", "the_host_cells_atoms_by_number_of_bonds_in_r2scan": {"O": {"3": 14, "4": 40, "5": 9}, "Sr": {"4": 1, "6": 6, "7": 7, "8": 6, "9": 1}, "Ti": {"4": 6, "5": 13, "6": 2}}, "structure_before_relaxing_made_from_the_r2scan_host": {"lattice_angstrom": [[11.443, -0.013, 0.258], [-0.013, 11.755, 0.072], [0.257, 0.072, 11.609]], "positions_angstrom": {"O1": [4.34, 10.7, 6.06], "O2": [10.45, 4.38, 7.24], "O3": [7.65, 3.07, 11.07], "O4": [8.43, 11.63, 3.08], "O5": [7.94, 4.73, 8.48], "O6": [0.7, 8.06, 2.17], "O7": [5.87, 0.9, 9.44], "O8": [1.6, 5.86, 6.23], "O9": [5.64, 9.7, 1.68], "O10": [1.73, 10.76, 7.33], "O11": [8.86, 8.79, 3.14], "O12": [4.1, 3.38, 1.82], "O13": [6.1, 6.74, 1.42], "O14": [4.25, 10.27, 8.9], "O15": [2.01, 8.02, 4.52], "O16": [1.62, 9.99, 0.01], "O17": [11.07, 3.3, 2.22], "O18": [4.12, 8.38, 11.64], "O19": [3.61, 1.68, 7.8], "O20": [8.29, 1.1, 8.62], "O21": [6.29, 0.63, 0.4], "O22": [1.92, 2.21, 3.44], "O23": [10.92, 5.05, 10.88], "O24": [8.32, 4.06, 1.99], "O25": [9.1, 7.48, 9.55], "O26": [6.93, 8.7, 7.88], "O27": [6.78, 1.25, 5.83], "O28": [1.42, 7.29, 11.26], "O29": [10.83, 2.08, 9.35], "O30": [1.5, 4.2, 8.92], "O31": [3.28, 1.31, 10.6], "O32": [2.77, 9.96, 2.52], "O33": [6.41, 3.87, 4.33], "O34": [11.38, 11.18, 10.35], "O35": [10.83, 11.77, 7.63], "O36": [3.12, 6.99, 1.96], "O37": [9.72, 2.62, 4.62], "O38": [10.05, 9.52, 0.48], "O39": [3.29, 8.16, 7.22], "O40": [9.75, 6.94, 1.4], "O41": [9.05, 0.6, 10.99], "O42": [6.82, 9.38, 10.59], "O43": [9.16, 10.25, 9.05], "O44": [3.76, 3.14, 5.32], "O45": [4.75, 3.79, 9.49], "O46": [4.45, 5.95, 5.08], "O47": [1.23, 6.91, 8.7], "O48": [-0.01, 8.61, 6.85], "O49": [5.95, 3.65, 6.85], "O50": [1.03, 10.86, 4.77], "O51": [1.07, 2.55, 6.78], "O52": [9.89, 10.51, 5.44], "O53": [0.07, 0.87, 0.72], "O54": [2.14, 4.75, 11.5], "O55": [11.34, 10.33, 2.57], "O56": [6.95, 10.01, 5.02], "O57": [4.85, 1.55, 3.76], "O58": [4.7, 8.03, 3.62], "O59": [6.16, 5.99, 10.2], "O60": [2.41, 4.99, 3.53], "O61": [5.42, 6.05, 7.55], "O62": [10.15, 5.37, 3.9], "Sr63": [5.04, 10.84, 3.7], "Sr64": [5.62, 8.16, 5.9], "Sr65": [10.92, 0.76, 3.5], "Sr66": [7.92, 6.43, 3.09], "Sr67": [4.25, 5.22, 0.27], "Sr68": [1.53, 0.77, 8.87], "Sr69": [3.31, 4.34, 7.3], "Sr70": [9.17, 6.46, 7.28], "Sr71": [0.46, 4.13, 4.95], "Sr72": [6.42, 2.5, 1.97], "Sr73": [8.48, 2.77, 6.85], "Sr74": [2.6, 0.95, 5.59], "Sr75": [4.97, 7.93, 9.34], "Sr76": [6.53, 11.28, 7.51], "Sr77": [7.78, 10.48, 0.9], "Sr78": [8.44, 5.74, 11.17], "Sr79": [11.22, 8.72, 9.87], "Sr80": [4.69, 10.92, 11.26], "Sr81": [1.95, 2.4, 0.84], "Sr82": [0.48, 5.67, 1.74], "Sr83": [10.16, 2.73, 11.69], "Ti84": [7.4, 1.41, 10.54], "Ti85": [1.54, 7.42, 6.98], "Ti86": [4.41, 1.97, 9.35], "Ti87": [3.33, 3.31, 3.5], "Ti88": [9.64, 3.79, 3.23], "Ti89": [9.81, 0.26, 9.21], "Ti90": [7.98, 8.91, 9.33], "Ti91": [11.54, 3.4, 8.27], "Ti92": [1.34, 9.54, 3.39], "Ti93": [11.37, 10.42, 6.56], "Ti94": [3.36, 10.01, 7.39], "Ti95": [6.2, 4.89, 8.77], "Ti96": [5.63, 2.43, 5.22], "Ti97": [8.51, 10.29, 4.24], "Ti98": [2.12, 8.31, 0.69], "Ti99": [4.94, 8.05, 1.75], "Ti100": [3.2, 6.8, 3.87], "Ti101": [0.03, 10.91, 0.3], "Ti102": [1.11, 5.52, 10.19], "Ti103": [10.31, 8.51, 1.99], "Ti104": [5.98, 5.17, 5.72], "Cl105": [7.35, 6.31, 5.52]}}, "gap_in_hse06_ev": 4.97, "gap_in_r2scan_ev": 3.64, "levels": [{"charges": "+1/0", "above_valence_edge_in_hse06_ev": 3.7, "below_conduction_edge_in_hse06_ev": 1.27, "above_valence_edge_in_r2scan_ev": 3.11, "notes_on_hse06": ["Here the spin changes on the atoms beside the Cl, and hardly on the Cl itself."]}, {"charges": "0/−1", "above_valence_edge_in_hse06_ev": 4.19, "below_conduction_edge_in_hse06_ev": 0.77, "above_valence_edge_in_r2scan_ev": 3.58, "notes_on_hse06": ["Here a carrier lies mainly on the film's atoms beyond the defect's first neighbours at charge −1, in a trap that the film has anyway or that the defect made."]}], "vertical_levels": [{"from_charge": "0", "to_charge": "+1", "above_valence_edge_in_hse06_ev": 2.28, "below_conduction_edge_in_hse06_ev": 2.68}], "states_in_hse06": [{"charge": "+1", "unpaired_electrons": 0, "lowest_of_the_charges_tried_at_fermi_levels": "below 3.70 eV", "formation_energy_in_hse06_ev": -1.22, "formation_energy_in_r2scan_ev": -0.45, "correction_included_in_hse06_ev": 0.13, "bonds_of_the_added_Cl": "Ti at 2.58, Sr at 2.80, Sr at 2.83, Sr at 2.86 Å", "unpaired_electrons_tried_in_either_method": [0], "starts": {"HSE06": 1, "r²SCAN": 8}, "largest_force_ev_per_angstrom": 0.045, "relaxed_positions_of_atoms_that_moved_over_0.15_angstrom": {"O1": [4.46, 10.75, 6.17], "O2": [10.45, 4.0, 7.26], "O3": [7.35, 3.34, 10.39], "O4": [8.36, 11.4, 3.05], "O5": [7.58, 4.88, 7.93], "O7": [5.87, 0.96, 9.16], "O8": [1.43, 5.93, 6.27], "O9": [5.67, 9.91, 1.86], "O10": [1.79, 10.79, 7.19], "O11": [9.03, 8.56, 3.36], "O12": [3.8, 3.62, 1.57], "O13": [6.42, 7.09, 1.45], "O14": [3.82, 10.32, 9.1], "O15": [2.23, 7.96, 4.45], "O16": [1.43, 9.81, -0.11], "O17": [11.01, 3.22, 2.11], "O19": [3.33, 1.72, 7.97], "O20": [8.41, 1.24, 8.43], "O21": [6.3, 0.89, 0.12], "O22": [2.06, 2.12, 3.3], "O23": [10.6, 5.23, 10.42], "O24": [8.25, 4.04, 1.83], "O25": [8.85, 7.64, 9.63], "O26": [6.48, 8.98, 8.01], "O27": [6.6, 1.37, 5.51], "O28": [1.81, 7.04, 11.25], "O29": [11.13, 1.9, 9.38], "O30": [1.4, 4.33, 8.73], "O31": [3.39, 1.22, 10.69], "O32": [2.72, 9.75, 2.28], "O33": [6.95, 4.26, 4.87], "O34": [11.14, 11.11, 10.44], "O35": [10.86, 11.59, 7.71], "O36": [3.26, 6.93, 2.01], "O37": [9.73, 2.5, 4.47], "O38": [9.91, 9.44, 0.59], "O40": [9.88, 6.83, 1.44], "O41": [9.0, 0.89, 10.85], "O42": [6.72, 9.43, 10.7], "O43": [8.88, 10.41, 9.08], "O44": [3.85, 3.0, 5.18], "O45": [4.59, 3.77, 9.65], "O46": [4.77, 5.96, 5.39], "O47": [0.91, 7.02, 8.68], "O49": [5.64, 3.58, 6.88], "O50": [1.17, 10.77, 4.66], "O51": [1.17, 2.53, 6.52], "O52": [10.03, 10.71, 5.34], "O54": [1.58, 4.49, 11.39], "O56": [7.13, 10.1, 5.14], "O57": [5.22, 2.26, 3.31], "O58": [4.94, 7.81, 3.63], "O59": [6.13, 5.92, 10.49], "O60": [2.57, 4.97, 3.7], "O61": [5.23, 5.89, 7.99], "O62": [10.12, 5.2, 3.8], "Sr63": [5.86, 11.56, 3.7], "Sr64": [5.5, 8.43, 5.83], "Sr66": [7.89, 6.32, 3.27], "Sr67": [3.67, 5.4, 0.06], "Sr68": [1.69, 0.27, 9.18], "Sr69": [3.29, 4.31, 7.15], "Sr70": [9.71, 6.08, 8.03], "Sr72": [6.14, 3.0, 1.23], "Sr73": [8.48, 2.81, 6.56], "Sr75": [4.81, 7.92, 9.42], "Sr76": [6.71, 11.41, 7.31], "Sr77": [7.78, 10.69, 0.75], "Sr78": [8.37, 6.18, 11.51], "Sr79": [10.96, 8.82, 9.86], "Sr81": [1.86, 2.29, 0.79], "Sr83": [10.26, 2.88, 11.51], "Ti84": [7.37, 1.56, 10.17], "Ti87": [3.4, 3.27, 3.35], "Ti88": [9.57, 3.66, 3.09], "Ti90": [7.72, 9.04, 9.32], "Ti91": [11.71, 3.13, 8.16], "Ti92": [1.44, 9.41, 3.35], "Ti95": [6.19, 4.74, 9.19], "Ti96": [5.75, 2.83, 5.04], "Ti97": [8.66, 10.16, 4.27], "Ti99": [5.1, 8.2, 1.81], "Ti100": [3.41, 6.72, 3.88], "Ti101": [-0.07, 10.77, 0.38], "Ti102": [0.9, 5.52, 10.06], "Ti104": [6.16, 5.26, 6.42], "Cl105": [7.97, 7.04, 5.97]}}, {"charge": "0", "unpaired_electrons": 1, "carriers": "on or beside the defect", "lowest_of_the_charges_tried_at_fermi_levels": "above 3.70 eV and below 4.19 eV", "formation_energy_in_hse06_ev": 2.48, "formation_energy_in_r2scan_ev": 2.66, "bonds_of_the_added_Cl": "Ti at 2.52, Sr at 2.80, Sr at 2.86, Sr at 2.87 Å", "atoms_with_most_spin": [{"atom": "Ti104", "spin": 0.83, "from_the_added_atom_angstrom": 2.5, "bonds": "O at 1.87, O at 1.92, O at 2.06, O at 2.13, O at 2.21, Cl at 2.52 Å"}], "other_minima": [{"uncorrected_energy_over_this_in_hse06_ev": 0.25, "unpaired_electrons": 1, "carriers": "some trapped elsewhere in the film"}], "unpaired_electrons_tried_in_either_method": [1], "starts": {"HSE06": 3, "r²SCAN": 18}, "largest_force_ev_per_angstrom": 0.02, "relaxed_positions_of_atoms_that_moved_over_0.15_angstrom": {"O1": [4.41, 10.56, 6.12], "O2": [10.46, 4.16, 7.27], "O14": [4.04, 10.32, 8.97], "O22": [1.96, 2.39, 3.55], "O25": [9.0, 7.54, 9.7], "O26": [6.76, 8.75, 7.95], "O27": [6.89, 1.15, 5.81], "O29": [10.96, 1.96, 9.4], "O32": [2.77, 10.19, 2.59], "O33": [6.56, 3.63, 4.33], "O39": [3.17, 8.13, 7.34], "O44": [4.0, 3.47, 5.28], "O46": [4.45, 6.08, 4.83], "O47": [0.87, 6.85, 8.65], "O49": [6.0, 3.52, 6.95], "O57": [4.78, 1.4, 3.92], "O58": [4.66, 8.16, 3.52], "O59": [6.02, 5.97, 10.14], "O60": [2.32, 5.12, 3.5], "O61": [5.27, 5.94, 7.48], "Sr66": [8.0, 6.44, 2.86], "Sr68": [1.63, 0.6, 8.93], "Sr70": [9.66, 6.3, 7.77], "Sr78": [8.27, 5.66, 11.11], "Ti87": [3.3, 3.55, 3.54], "Ti91": [11.6, 3.22, 8.25], "Ti96": [5.72, 2.3, 5.22], "Ti100": [3.19, 6.93, 3.77], "Ti104": [5.64, 4.9, 5.66], "Cl105": [7.74, 6.28, 5.65]}}, {"charge": "−1", "unpaired_electrons": 2, "carriers": "some trapped elsewhere in the film", "lowest_of_the_charges_tried_at_fermi_levels": "above 4.19 eV", "formation_energy_in_hse06_ev": 6.67, "formation_energy_in_r2scan_ev": 6.24, "correction_included_in_hse06_ev": 0.0, "bonds_of_the_added_Cl": "Ti at 2.54, Sr at 2.81, Sr at 2.89, Sr at 2.90 Å", "atoms_with_most_spin": [{"atom": "Ti98", "spin": 0.84, "from_the_added_atom_angstrom": 7.8, "bonds": "O at 1.89, O at 2.00, O at 2.00, O at 2.11, O at 2.17, O at 2.30 Å"}, {"atom": "Ti104", "spin": 0.83, "from_the_added_atom_angstrom": 2.5, "bonds": "O at 1.86, O at 1.91, O at 2.06, O at 2.13, O at 2.23, Cl at 2.54 Å"}], "other_minima": [{"uncorrected_energy_over_this_in_hse06_ev": 0.67, "unpaired_electrons": 0, "carriers": "on or beside the defect"}], "unpaired_electrons_tried_in_either_method": [0, 2], "starts": {"HSE06": 4, "r²SCAN": 21}, "largest_force_ev_per_angstrom": 0.02, "relaxed_positions_of_atoms_that_moved_over_0.15_angstrom": {"O1": [4.46, 10.61, 6.18], "O2": [10.51, 4.12, 7.32], "O5": [7.93, 4.83, 8.62], "O10": [1.77, 10.84, 7.2], "O12": [4.12, 3.49, 1.92], "O14": [3.91, 10.32, 9.05], "O16": [1.44, 10.02, -0.16], "O20": [8.41, 1.29, 8.67], "O22": [1.99, 2.36, 3.56], "O23": [10.78, 5.09, 10.77], "O25": [9.03, 7.6, 9.71], "O26": [6.69, 8.74, 8.0], "O27": [6.96, 1.16, 5.79], "O29": [11.07, 1.91, 9.41], "O31": [3.4, 1.33, 10.71], "O32": [2.67, 9.93, 2.35], "O33": [6.61, 3.66, 4.34], "O34": [11.18, 11.09, 10.33], "O43": [8.86, 10.4, 8.94], "O44": [4.04, 3.44, 5.3], "O46": [4.52, 6.06, 4.82], "O47": [0.87, 6.86, 8.58], "O49": [6.03, 3.5, 6.96], "O51": [1.26, 2.58, 6.7], "O54": [2.01, 4.63, 11.5], "O56": [7.02, 9.88, 5.11], "O57": [4.84, 1.4, 3.91], "O58": [4.66, 8.2, 3.6], "O61": [5.27, 5.93, 7.52], "Sr63": [5.14, 10.75, 3.79], "Sr68": [1.7, 0.4, 9.17], "Sr69": [3.26, 4.24, 7.41], "Sr70": [9.75, 6.25, 7.9], "Sr76": [6.73, 11.28, 7.5], "Sr79": [11.22, 8.68, 10.06], "Ti87": [3.32, 3.54, 3.56], "Ti91": [11.69, 3.19, 8.27], "Ti96": [5.78, 2.31, 5.21], "Ti104": [5.68, 4.9, 5.7], "Cl105": [7.79, 6.3, 5.76]}}]}